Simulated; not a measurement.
{"formula": "HfTi3Sb2", "space_group": "Pmc2_1", "property": "Mössbauer parameters", "of": {"nucleus": "121Sb"}, "method": {"name": "r²SCAN", "program": "dft", "known_error": "In our tests its isomer shifts missed 16 measured ones by 0.5 mm/s on average, and its quadrupole couplings missed 83 measured ones of various elements, three of them Sb's, by 10% in the median."}, "notes": ["The parameters are for atoms at rest. Velocities are for the γ ray of 37.13 keV. The coupling is eQVzz, for the ground level's tabulated quadrupole moment Q of −543 mb (Stone, IAEA, INDC(NDS)-0833, 2021). A site's number counts its element's sites in the structure's order.", "The hyperfine field rests on the calculated magnetic order, leaves out its orbital and dipolar parts, and isn't given as a value. At Sb in Pd₂MnSb it was 15% too large (Phys. Rev. C 13, OSTI 7362589).", "The isomer shift is against InSb, from the density at the nucleus by a straight line that is fitted to the measured shifts of 16 sites. In our tests that line put InSb itself at +0.47 mm/s, and not at zero. How well it ranks similar crystals hasn't been tested.", "Spin–orbit coupling is left out, which can move the gradients at and beside Hf and Sb. In our tests it moved some heavy elements' by next to nothing, and Bi's in Bi₂Se₃ by over half.", "The gradients are those of the magnetic state, whose order, uneven filling of the orbitals or slight distortion can give a site a gradient or an asymmetry that the structure's symmetry forbids.", "Where the asymmetry is near 1, the signs and Vzz's axis say little."], "caution": "Some of these results are doubtful; see the notes after them.", "structure": {"cell": {"a": 3.756, "b": 8.75, "c": 7.12}, "sites": [["Hf", "2a", 0, 0.0783, 0], ["Ti", "2a", 0, 0.3151, 0.4378], ["Ti", "2b", 0.5, 0.1872, 0.6893], ["Ti", "2b", 0.5, 0.4244, 0.1242], ["Sb", "2a", 0, 0.3884, 0.8246], ["Sb", "2b", 0.5, 0.1212, 0.3017]], "relaxed_in": "r²SCAN", "starting_structure": "a calculated one from the Alexandria database"}, "values": {"sites": {"Sb1": {"isomer_shift_mm_per_s": 2.34, "quadrupole_coupling_mm_per_s": 2.45, "Vzz_1e21_V_per_m2": 5.58, "asymmetry": 1.0, "contact_hyperfine_field_T": null}, "Sb2": {"isomer_shift_mm_per_s": 2.54, "quadrupole_coupling_mm_per_s": -2.71, "Vzz_1e21_V_per_m2": 6.18, "asymmetry": 0.11, "Vzz_axis": "at 76° to its shortest bond (to Ti)", "contact_hyperfine_field_T": null}}, "mean_isomer_shift_mm_per_s": 2.44}, "ground_state": {"method": "r²SCAN", "program": "dft", "energy_above_hull_meV_per_atom": 24, "magnetic_order": "antiferromagnetic"}, "notes_on_the_results": {"notes": ["At Sb1 the asymmetry is so near 1 that the quadrupole coupling and Vzz have no sign.", "At Sb1 the calculation gives a contact hyperfine field of zero.", "At Sb2 the calculation gives a contact hyperfine field of size 1.5 T.", "By Löwdin's projections, Sb1's valence shell holds 1.50 s and 3.88 p electrons, of which the p orbital along the axis of Vzz holds 1.30 electrons, and the two across it 1.29 each on average; Sb2's valence shell holds 1.44 s and 3.80 p electrons, of which the p orbital along the axis of Vzz holds 1.27 electrons, and the two across it 1.27 each on average. These counts move charge from anions to cations, so they compare only between sites with like neighbours, and to about 0.03 electron. In our tests an imbalance of under 0.2 electron followed the gradient poorly. In a few test crystals an s electron was worth about −19 mm/s of shift, and a p electron +1.", "The remaining notes are on the crystal's structure and ground state.", "DFT often gives a metal weak moments that the real one lacks, so this one's may not be real."]}, "run_times": {"this_property": ["r²SCAN single point with electric field gradients, 2 runs (24 atoms, spin-polarised): 11 min (200 k-points) and 11 min (420 k-points) on 16 vCPUs (Intel Xeon).", "r²SCAN single point (24 atoms, 240 k-points, spin-polarised): 8.1 min on 16 vCPUs (Intel Xeon).", "Together these used 8.0 vCPU-hours."]}}